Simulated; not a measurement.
{"formula": "LaTi11O20", "space_group": "P-1", "property": "band gap and magnetic moments under pressure", "method": {"name": "r²SCAN+U (U = 1.4 eV on Ti), from cells of slightly less and more volume with the shape and atoms relaxed, at 0 K", "program": "dft", "known_error": "In our tests of r²SCAN on nine mostly stiff crystals without moments, the gap's dE/d ln V was on average 1.0 eV from the measured one and its dE/dP 7 meV per GPa, though a soft crystal's error per GPa can be many times that, and those tests say nothing of a magnet's slopes."}, "notes": ["The remaining notes are on the crystal's structure and ground state.", "r²SCAN+U can choose the wrong magnetic order, or give one to a crystal that really has none.", "A U can give moments to a compound with one d electron that really has none, as it does the metal SrVO₃, and VO₂, whose ions really pair."], "caution": "Some of these results are doubtful; see the notes after them.", "values": {"gap_slope_with_pressure_meV_per_GPa": -14.1, "gap_slope_with_log_volume_eV": 2.13, "least_direct_gap_slope_with_log_volume_eV": null, "log_moment_slope_with_log_volume": 0.49, "hydrostatic_bulk_modulus_GPa": 151}, "structure": {"cell": {"a": 7.12, "b": 7.764, "c": 13.318, "alpha": 89.6, "beta": 92.59, "gamma": 104.5}, "sites": [["La", "2i", 0.0493, 0.1732, 0.2281], ["Ti", "2i", 0.1343, 0.3597, 0.7137], ["Ti", "2i", 0.1727, 0.5682, 0.0723], ["Ti", "2i", 0.1912, 0.2896, 0.9215], ["Ti", "2i", 0.1859, 0.4298, 0.4842], ["Ti", "2i", 0.1885, 0.0671, 0.5691], ["Ti", "2i", 0.1909, 0.9258, 1.0005], ["Ti", "2i", 0.1925, 0.8036, 0.4119], ["Ti", "2i", 0.467, 0.5663, 0.2892], ["Ti", "2i", 0.4805, 0.7867, 0.6306], ["Ti", "2i", 0.486, 0.71, 0.871], ["Ti", "2i", 0.4947, 0.0785, 0.7933], ["O", "2i", -0.0088, 0.5971, 0.1719], ["O", "2i", -0.0049, 0.1053, 0.6752], ["O", "2i", -0.0005, 0.1693, 0.4807], ["O", "2i", -0.002, 0.6831, 0.9687], ["O", "2i", 0.0084, 0.5559, 0.4014], ["O", "2i", 0.0235, 0.0429, 0.9039], ["O", "2i", 0.316, 0.3624, 0.3716], ["O", "2i", 0.3235, 0.9488, 0.6685], ["O", "2i", 0.3222, 0.3309, 0.6027], ["O", "2i", 0.3253, 0.8827, 0.8702], ["O", "2i", 0.3268, 0.6849, 0.5198], ["O", "2i", 0.326, 0.4382, 0.1702], ["O", "2i", 0.3272, 0.5361, 0.9536], ["O", "2i", 0.3396, 0.823, 0.0984], ["O", "2i", 0.3377, 0.179, 0.0283], ["O", "2i", 0.3381, 0.2532, 0.7975], ["O", "2i", 0.3394, 0.0405, 0.4449], ["O", "2i", 0.3465, 0.7672, 0.3064], ["O", "2i", 0.3525, 0.6033, 0.7318], ["O", "2i", 0.3699, 0.1122, 0.2331]], "relaxed_in": "r²SCAN+U (U = 1.4 eV on Ti)", "starting_structure": "a guess, made by putting other elements into another crystal's structure, and relaxing or resizing it with learned potentials"}, "ground_state": {"method": "r²SCAN+U", "program": "dft", "energy_above_hull_meV_per_atom": 15, "band_gap_eV": 0.7, "magnetic_order": "antiferromagnetic"}, "notes_on_the_results": {"notes": ["Those differ slightly, which adds to the error of any difference between the runs, and can by itself fail a check.", "With 2% less and more volume (steps of 0.02 in ln V), and the shape and atoms relaxed, in the same magnetic order, the pressure changes by +3.19 and −2.86 GPa, which is a bulk modulus of 151 GPa. Each 1% of volume changes a by 0.47%, b by 0.27% and c by 0.25%, and the angles too.", "The r²SCAN+U gap changes by −39 meV when squeezed and by +47 meV when stretched, so dE/d ln V is 2.13 eV and dE/dP is −14.1 meV per GPa.", "The least direct gap is given no slope, since the cell folds the bands of a smaller one.", "The integral of the spin density's size, which is 0.21 μB per atom, changes by −1.13% when squeezed and by +0.83% when stretched, so d ln m/d ln V is 0.49."]}, "run_times": {"this_property": ["r²SCAN+U relaxation in a fixed cell, 3 runs (64 atoms, 64 k-points, spin-polarised): from 10 min (7 steps) to 18 min (5 steps) on 16 vCPUs, summing to 41 min.", "r²SCAN+U relaxation in a fixed cell, 8 runs (64 atoms, 64 k-points, spin-polarised): from 54 min (4 steps) to 3.6 h (10 steps) on 16 vCPUs, summing to 18 h.", "r²SCAN+U single point with band energies, 3 runs (64 atoms, 64 k-points, bands at 36 k-points, spin-polarised): 2.9 to 6.8 min each on 16 vCPUs, summing to 16 min.", "Together these used 299 vCPU-hours."]}}